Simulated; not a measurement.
{"formula": "Sn", "space_group": "Fd-3m", "property": "the elastic constants, and the bulk, shear and Young's moduli, in a hybrid", "method": {"name": "small strains in a hybrid, starting from the crystal as relaxed in HSEsol", "program": "dft", "run_in": "HSEsol", "as_run": ["The DFT code strained the relaxed crystal in HSEsol. Its stresses are corrected for a coarse k-mesh by runs of r²SCAN. r²SCAN has next to no gap there, so that correction is rough."], "in_general": "The crystal is strained slightly along each independent direction, in the hybrid that relaxed it and its own magnetic order. Each cell's atoms are relaxed on a coarse k-mesh, and r²SCAN's change of stress on a fine one corrects for that, except in a magnetic or correlated insulator, or where a strain nearly closes r²SCAN's gap. The moduli are Hill's means at 0 K. The DFT code relaxes the crystal and each strained cell's atoms, and gives the stresses. Our own scripts combine them and fit the constants."}, "caution": "Some of these results are doubtful; see the notes after them.", "values": {"bulk_modulus_in_GPa": 48, "shear_modulus_in_GPa": 28, "Young's_modulus_in_GPa": 71}, "structure": {"origin_choice": 2, "cell": {"a": 6.486}, "sites": [["Sn", "8a", 0.125, 0.125, 0.125]], "relaxed_in": "HSEsol", "starting_structure": "a measured one from the Crystallography Open Database"}, "notes_on_the_results": {"notes": ["The DFT code strained the relaxed crystal in HSEsol. Its stresses are corrected for a coarse k-mesh by runs of r²SCAN. r²SCAN has next to no gap there, so that correction is rough.", "Elastic constants in GPa (atoms relaxed under strains of about 2%): C₁₁ = 74.5, C₁₂ = 34.3, C₄₄ = 35.6.", "A polycrystal, by Hill's mean: bulk modulus 47.7 GPa, shear modulus 28.3 GPa, Young's modulus 70.9 GPa, Poisson's ratio 0.25.", "With 1,000 k-points on the coarse mesh in place of 729, the bulk and shear moduli are 47.7 and 28.2 GPa, and single strains' stiffnesses move by up to 1%.", "Held at the hybrid's lattice and not its own, and with its atoms relaxed, r²SCAN gives a bulk modulus of 51.1 GPa and a shear modulus of 26.5 GPa."], "on_the_method": {"caveats": ["With 1,000 k-points on the coarse mesh in place of 729, the bulk and shear moduli are 47.7 and 28.2 GPa, and single strains' stiffnesses move by up to 1%."]}}, "run_times": {"this_calculation": ["r²SCAN relaxation in a fixed cell for the elastic constants (2 atoms, 18×18×18 k-mesh, 1 step): 12 s on 4 vCPUs (Intel Xeon).", "r²SCAN relaxation in a fixed cell for the elastic constants, 2 runs (2 atoms, 18×18×18 k-mesh): 44 s (3 steps) and 50 s (4 steps) on 16 vCPUs (Intel Xeon).", "HSEsol relaxation in a fixed cell for the elastic constants, 2 runs (2 atoms, 9×9×9 k-mesh, 3 steps): 2.5 to 4.0 min each on 16 vCPUs.", "r²SCAN single point for the elastic constants, 6 runs (2 atoms): from 3 s (10×10×10 k-mesh) to 25 s (18×18×18 k-mesh) on 4 vCPUs, summing to 62 s.", "HSEsol single point for the elastic constants, 2 runs (2 atoms, 10×10×10 k-mesh): 35 to 51 s each on 16 vCPUs (AMD EPYC).", "Together these used 2.6 vCPU-hours."]}}